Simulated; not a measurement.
{"formula": "Ni3PaO6", "space_group": "R3", "property": "magnetic ordering temperature, exchange couplings and magnons", "method": {"name": "r²SCAN+U (U = 2.4 eV on Ni) fit to collinear orders' energies, with a classical Monte Carlo", "program": "The DFT code and UppASD 6.0.2", "known_error": "On oxides and fluorides with a U it was mostly too low, and came within a quarter of the measured ordering temperature for 7 of 9 in our first test but only 1 of 11 in a second, where it gave 0.1 to 2 times the measured one, and it was far too high for a ferromagnetic iodide."}, "notes": ["These values belong to the calculated collinear order, which may well not be the real one, and another order would have others.", "The Curie–Weiss temperature is much rougher than an ordering temperature, and can have the wrong sign where couplings compete.", "With a U the couplings and magnons may still be too strong. Classical spins order too low, which can hide that in the temperature.", "An element's sites are numbered as they come in the structure.", "The values leave out spin–orbit coupling.", "The remaining notes are on the crystal's structure and ground state.", "Few compounds of Pa have been made, so a missing competing phase is likelier than usual.", "In our tests on oxides of divalent Mn or Ni, the gap in r²SCAN with a U was mostly too narrow, by up to 1.8 eV.", "r²SCAN+U can choose the wrong magnetic order, or give one to a crystal that really has none."], "caution": "Some of these results are doubtful; see the notes after them.", "values": {"neel_temperature_K": null}, "structure": {"cell": {"a": 5.223, "c": 13.96}, "sites": [["Ni", "3a", 0, 0, 0], ["Ni", "3a", 0, 0, 0.2015], ["Ni", "3a", 0, 0, 0.5067], ["Pa", "3a", 0, 0, 0.7125], ["O", "9b", 0.0131, 0.706, 0.5985], ["O", "9b", 0.014, 0.3919, 0.7685]], "relaxed_in": "r²SCAN+U (U = 2.4 eV on Ni)", "starting_structure": "a calculated one from the Alexandria database"}, "ground_state": {"method": "r²SCAN+U", "program": "dft", "energy_above_hull_meV_per_atom": 118, "magnetic_order": "antiferromagnetic"}, "notes_on_the_results": {"notes": ["The fit is too poor for any of the figures below to be given as a value. Such a misfit comes from couplings of more than two spins, from orbitals that are filled differently in different orders, or from longer couplings than could be fitted.", "The couplings are from the energies of collinear orders, with the relaxed crystal held. 28 runs were made, in cells of up to 20 atoms, of which 1 is left out, for moments that changed their sizes or directions. The k-meshes have 90 to 196 points. The order's distortion, which is averaged out of the structure, is left out of these runs too. It lowers the calculated order, so the model can understate that order's stability and its ordering temperature.", "They are fitted to E = −Σ J e·e over pairs of unit vectors, so a positive J favours parallel spins. There are 7 couplings, out to 5.2 Å, which take in those of longer bonds. Of the couplings, 5 are too small to tell from none, and taken as none. The fit has no separate term for 2 bonds within that reach, the shortest at 5.22 Å, so their couplings are either missing or taken in by others. The fit misses the energies by 7.1 meV per spin, where those energies span 78 meV per spin. The spins are Ni1 1.9, Ni2 2.0 and Ni3 1.0 μB, by the orders' net moments.", "The chief couplings in meV, each with the first atom's number of such neighbours and how their spins lie: Ni1–Ni3 +13.0 (3 at 3.75 Å, 33% opposed), +18.5 (3 at 3.87 Å, 33% opposed).", "All of one atom's couplings add up to: Ni1 +31.5, Ni2 0.00, Ni3 +31.5 meV. In such a sum each counts as positive where it favours this order. In the model, parallel spins lie 21 meV per spin below this order, with the structure held.", "Cooled in UppASD, the model ends in a spiral or canted state, 21 meV per spin below this order. That gain is 66.7% of the cooled state's energy. In that state the Ni1–Ni3 pairs at 3.75 Å that are opposed in this order have a mean cosine of +1.00, and the Ni1–Ni3 pairs at 3.87 Å that are opposed in this order have a mean cosine of +1.00.", "In a classical Monte Carlo (UppASD) the cooled state orders at 262 K, against 366 K in mean field. That state isn't the collinear order that was calculated. The Curie–Weiss temperature is +163 K for these classical spins.", "With the same couplings, quantum spins that all had one S would have mean-field and Curie–Weiss temperatures (S + 1)/S times as large as these classical ones. But the model's moments differ in size, and if the real spins do too, no such factor holds.", "The remaining notes are on the crystal's structure and ground state.", "In its magnetic order, a distortion strains the crystal by up to 2.8% and shifts atoms by up to 0.08 Å, which is averaged out in the structure that is given."]}, "run_times": {"this_property": ["r²SCAN+U single point, 24 runs (20 atoms, spin-polarised): from 25 s (98 k-points) to 2.5 min (90 k-points) on 16 vCPUs, summing to 37 min.", "r²SCAN+U single point, 4 runs (10 atoms, 196 k-points, spin-polarised): 3.4 to 3.7 min each on 4 vCPUs (Intel Xeon), summing to 14 min.", "UppASD, classical Heisenberg Monte Carlo temperature scan with the model's ground state (6 spins and 12 couplings per cell, supercells of some thousands of spins): 29 s on 16 vCPUs (AMD EPYC).", "Together these used 11 vCPU-hours."]}}